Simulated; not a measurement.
{"title": "Infrared bands before and after a step. First ligand exchange, on 4H-SiC(0001), with one OH on each top Si atom: MoO₂Cl₂ binds at O–H and loses Cl as HCl", "sort": "first ligand exchange", "process": "Steps of this sort occur in a precursor's half-cycle of atomic layer deposition. These molecules and this surface are one of many combinations that were calculated for comparison, and need not be a working process.", "equation": "O–H* + MoO₂Cl₂ → O–MoO₂Cl* + HCl", "notation": "A star marks what is bound to the surface.", "surface": "4H-SiC(0001), with one OH on each top Si atom", "molecules": ["MoO₂Cl₂, dichlorodioxomolybdenum", "HCl, hydrogen chloride"], "series": [{"series": "on several surfaces: MoO₂Cl₂ binds at X–H and loses Cl as HCl", "what_changes": "the surface", "here": "4H-SiC(0001), with one OH on each top Si atom"}], "method": {"structures": "The slab was cut from the bulk crystal, with 4 bilayers and an H-capped back. The lowest bilayer and its H are held. The best arrangements from annealing with the learned potential PET-MAD-S were at most 0.01 eV lower in DFT. The cell has r²SCAN+rVV10's own lattice constants. The full, ordered layer is an idealised ending. It ends on a hexagonally stacked bilayer, which is one of this polytype's two sorts of terrace. A learned potential (or in a few steps a rule) proposed the step's product, and r²SCAN+rVV10 in our DFT code relaxed it and the surface before the step. Lower forms may exist. The periodic cell is 10.65 by 10.65 Å at 120°, with about 10 Å of vacuum along z. For this record each method relaxed all but the 36 held atoms again, in that same cell, by our quasi-Newton optimiser on VASP's forces, to 0.015 eV/Å unless a doubt says otherwise.", "dft": "Plane-wave PAW DFT in VASP 6.6.1, with a cutoff of 520 eV, the Γ point alone, Gaussian smearing of 0.01 eV, a dipole correction, and no spin unless a note says so. A value is r²SCAN+rVV10's unless it names another method.", "vibrations": "Each method's force constants are from central differences of its forces, at ±0.03 Å, or ±0.015 Å for an H on C, N, O, F or another H. Only the atoms whose positions are listed move: the added and the reacting groups, some other groups whose bond to H the step stretches, shortens or turns, and some of the atoms that hold them. The others are held in place, and atoms that a translation of the slab relates share their constants.", "bands": "A band gathers nearby modes with one assignment, and gives their summed intensity and their mean wavenumber, weighted by the intensities of r²SCAN+rVV10's modes. Another method's modes, and those with every moving H replaced by D, are matched by overlap, and left out where that is poor. Modes under 300 cm⁻¹ aren't given, nor the slab's own, nor most that are dark because like groups move out of phase. A band's coupling is the kinetic energy that the held neighbours would have as free masses, as a share of its own. It's stated from 4%, where the band is less sure, and the band is left out from 8%, or from 30% for a ligand's own motion. Some that are given still lie among the slab's own phonons, and would mix with them.", "assignments": "Our code makes the assignments, by each bond's share of the potential energy and the bends' kinetic energies. Shares are rough for bends, and for bonds in a ring or a bridge, so a name with a share under half is unsure too. “On” lists a group's bonded neighbours, and a dash says nothing of a bond's order. Symmetric and antisymmetric compare a bridge's bonds to like atoms, and otherwise the like bonds of the atom that is named first. A skeletal bend changes the directions of the named atom's bonds to heavy atoms. Its share is scaled down above 1100 cm⁻¹, where such motion is mostly recoil. A group is called hydrogen-bonded if its H points towards a C, N, O or F within 2.2 Å, and weakly so within 2.6 Å. Those limits are 2.3 and 2.9 Å for a heavier chalcogen or halogen, and 1.8 and 2.05 Å for a hydride. A force constant is the Cartesian one between the bond's two atoms, along the bond, and not a valence one.", "intensities": "An intensity is the usual double-harmonic one, per mole of cells, for only the named directions of the field. The normal one is from the slope of the whole cell's dipole, so it includes the slab's screening, and is that for a field in the vacuum. That slope is found from the forces in fields of ±0.1 V/Å. The in-plane one sums both directions, from PBEsol's Born charges by perturbation theory, with no dipole correction. These are rough on so few k-points, and what their sum misses zero by is taken off the slab's own heavy atoms. ", "anharmonicity": "“With anharmonicity” is an estimate for stretches of H, which takes each bond as a Morse oscillator whose exponent is from DFT's forces at ±0.06 Å, with one exponent for all of a carbon's H. It's rough for hydrogen-bonded groups."}, "known_errors": ["Against 31 measured bands of groups on semiconductors, r²SCAN+rVV10's wavenumbers (with anharmonicity for stretches of H, and otherwise harmonic) are a median 0.6% off, or 12 cm⁻¹, with 12 too high. 30 are within 6%, and the worst is 7% off. Of 23 differences of 20 cm⁻¹ or more between like bands, 23 have the right sign, and their median error is 30%. That passed our marks, which were a median of 2.5%, nine in ten within 6%, four signs in five, and differences to 50%.", "Intensities weren't checked on surfaces. In 21 measured bands of 8 small gases, r²SCAN+rVV10's are a median 18% off, and lie between 0.7 and 1.6 times the measured ones, which are themselves unsure by 10 to 20%.", "On 10 structures, letting one more shell of atoms move moved the bands above 1200 cm⁻¹ by a median of under 0.1% (at most 0.9%), and moved or split the lower ones by a median 0.7% (at most 7.4%). The former's intensities of over 10 km/mol changed by a median of under 1% (at most 87%).", "On 10 structures, a cutoff of 800 eV with finer grids (or on a metal a finer k-mesh and semicore shells) moved the bands above 1200 cm⁻¹ by a median 0.4% (at most 0.9%), and moved or split the lower ones by a median 0.2% (at most 2.1%). The former's intensities of over 10 km/mol changed by a median 3% (at most 25%).", "Wavenumbers are unscaled, and are for this one structure at rest, with its periodic images moving in phase. Overtones, Fermi resonances, line widths, temperature, other conformers and sites, and coupling to groups that are held are all left out."], "before_the_step": {"moving_atoms": "Si₉H₉O₉", "modes_given": "29 of 81", "bands": [{"assignment": "O–H stretch of hydrogen-bonded OH on Si", "at": "O109 O111 O113 O115 O117 O121 O123 O129 O131", "modes": 9, "harmonic_per_cm": {"r²SCAN+rVV10": 3643, "rev-vdW-DF2": 3492, "PBEsol": 3459}, "range_per_cm": [3636, 3663], "with_anharmonicity_per_cm": 3443, "harmonic_with_D_per_cm": 2652, "bond_Å": {"r²SCAN+rVV10": 0.971, "rev-vdW-DF2": 0.983, "PBEsol": 0.986}, "force_constant_eV_per_Å2": 45.4, "hydrogen_bond": "2.14 Å from H to O"}, {"assignment": "bend of OH on Si", "at": "O109 O111 O113 O115 O117 O121 O123 O129 O131", "modes": 9, "harmonic_per_cm": {"r²SCAN+rVV10": 1049, "rev-vdW-DF2": 1036, "PBEsol": 1042}, "range_per_cm": [990, 1054], "by_field_per_cm": {"normal": 1054, "in_plane": 1048}, "harmonic_with_D_per_cm": 775}, {"assignment": "Si–O stretch of OH on Si", "at": "O109 O111 O113 O115 O117 O121 O123 O129 O131", "modes": 1, "harmonic_per_cm": {"r²SCAN+rVV10": 926, "rev-vdW-DF2": 890, "PBEsol": 899}, "harmonic_with_D_per_cm": 923, "bond_Å": {"r²SCAN+rVV10": 1.654, "rev-vdW-DF2": 1.67, "PBEsol": 1.665}, "force_constant_eV_per_Å2": 23.5}, {"assignment": "Si–O stretch of OH on Si", "at": "O109 O111 O113 O115 O117 O121 O123 O129 O131", "modes": 8, "harmonic_per_cm": {"r²SCAN+rVV10": 854, "rev-vdW-DF2": 820, "PBEsol": 833}, "range_per_cm": [840, 866], "harmonic_with_D_per_cm": 853, "normal_intensity_km_per_mol": {"r²SCAN+rVV10": 1.1, "rev-vdW-DF2": 0.8, "PBEsol": 0.9}, "bond_Å": {"r²SCAN+rVV10": 1.654, "rev-vdW-DF2": 1.67, "PBEsol": 1.665}, "force_constant_eV_per_Å2": 23.5}, {"assignment": "torsion of OH on Si", "at": "O109 O111 O113 O115 O117 O121 O123 O129 O131", "share_percent": 75, "mixed_with": "motion of the slab's own bonds (23%)", "coupling_percent": 8, "modes": 2, "harmonic_per_cm": {"r²SCAN+rVV10": 613, "rev-vdW-DF2": 611, "PBEsol": 631}, "range_per_cm": [610, 618], "normal_intensity_km_per_mol": {"r²SCAN+rVV10": 0.0, "rev-vdW-DF2": 0.1, "PBEsol": 0.1}}], "strongest_left_out_for_their_coupling": ["torsion of OH on Si"], "agreement": "rev-vdW-DF2's wavenumbers lie a mean 2.7% below r²SCAN+rVV10's, and it agrees on the order of 3 of 3 pairs of bands 20 to 200 cm⁻¹ apart. PBEsol's wavenumbers lie a mean 1.6% below r²SCAN+rVV10's, and it agrees on the order of 3 of 3 pairs of bands 20 to 200 cm⁻¹ apart."}, "after_the_step": {"moving_atoms": "MoSi₉H₈O₁₁Cl", "modes_given": "27 of 90", "bands": [{"assignment": "O–H stretch of weakly hydrogen-bonded OH on Si", "at": "O109 O111 O115 O117 O121 O129", "modes": 6, "harmonic_per_cm": {"r²SCAN+rVV10": 3701, "rev-vdW-DF2": 3543, "PBEsol": 3483}, "range_per_cm": [3690, 3724], "with_anharmonicity_per_cm": 3507, "harmonic_with_D_per_cm": 2694, "bond_Å": {"r²SCAN+rVV10": 0.968, "rev-vdW-DF2": 0.98, "PBEsol": 0.984}, "force_constant_eV_per_Å2": 46.8, "hydrogen_bond": "2.30 Å from H to O"}, {"assignment": "O–H stretch of weakly hydrogen-bonded OH on Mo and Si", "at": "O123 O131", "modes": 2, "harmonic_per_cm": {"r²SCAN+rVV10": 3591, "rev-vdW-DF2": 3431, "PBEsol": 3375}, "range_per_cm": [3574, 3604], "with_anharmonicity_per_cm": 3391, "harmonic_with_D_per_cm": 2613, "bond_Å": {"r²SCAN+rVV10": 0.975, "rev-vdW-DF2": 0.988, "PBEsol": 0.993}, "force_constant_eV_per_Å2": 43.7, "hydrogen_bond": "2.27 Å from H to O"}, {"assignment": "bend of OH on Mo and Si", "at": "O123 O131", "modes": 1, "harmonic_per_cm": {"r²SCAN+rVV10": 1076, "rev-vdW-DF2": 1057, "PBEsol": 1063}}, {"assignment": "bend of OH on Mo and Si", "at": "O123 O131", "modes": 1, "harmonic_per_cm": {"r²SCAN+rVV10": 1035, "rev-vdW-DF2": 1015, "PBEsol": 1003}, "harmonic_with_D_per_cm": 763}, {"assignment": "symmetric Mo–O stretch of O on Mo", "at": "O134 O135", "share_percent": 75, "modes": 1, "harmonic_per_cm": {"r²SCAN+rVV10": 1025, "rev-vdW-DF2": 992, "PBEsol": 1009}, "harmonic_with_D_per_cm": 1026, "normal_intensity_km_per_mol": {"r²SCAN+rVV10": 2.0, "rev-vdW-DF2": 27, "PBEsol": 75}, "bond_Å": {"r²SCAN+rVV10": 1.686, "rev-vdW-DF2": 1.698, "PBEsol": 1.691}, "force_constant_eV_per_Å2": 48.2}, {"assignment": "antisymmetric Mo–O stretch of O on Mo", "at": "O135", "share_percent": 47, "mixed_with": "Si–O stretch of O on Mo and Si (16%)", "modes": 1, "harmonic_per_cm": {"r²SCAN+rVV10": 986, "rev-vdW-DF2": 953, "PBEsol": 964}, "harmonic_with_D_per_cm": 988, "bond_Å": {"r²SCAN+rVV10": 1.684, "rev-vdW-DF2": 1.697, "PBEsol": 1.687}, "force_constant_eV_per_Å2": 48.5}, {"assignment": "bend of OH on Si", "at": "O109 O111 O117 O121 O129", "share_percent": 73, "modes": 5, "harmonic_per_cm": {"r²SCAN+rVV10": 984, "rev-vdW-DF2": 964, "PBEsol": 973}, "range_per_cm": [927, 1000], "by_field_per_cm": {"normal": 993, "in_plane": 980}, "harmonic_with_D_per_cm": 730}, {"assignment": "Mo–O stretch of O on Mo", "at": "O134", "share_percent": 42, "mixed_with": "bend of OH on Si (24%)", "modes": 1, "harmonic_per_cm": {"r²SCAN+rVV10": 976, "rev-vdW-DF2": 944, "PBEsol": 948}, "harmonic_with_D_per_cm": 974, "bond_Å": {"r²SCAN+rVV10": 1.69, "rev-vdW-DF2": 1.704, "PBEsol": 1.702}, "force_constant_eV_per_Å2": 47.3}, {"assignment": "Si–O stretch of OH on Si", "at": "O109 O111 O115 O117 O121 O129", "share_percent": 72, "mixed_with": "motion of the slab's own bonds (11%); bend of OH on Si (10%)", "modes": 7, "harmonic_per_cm": {"r²SCAN+rVV10": 882, "rev-vdW-DF2": 851, "PBEsol": 863}, "range_per_cm": [828, 909], "by_field_per_cm": {"normal": 891, "in_plane": 880}, "harmonic_with_D_per_cm": 844, "bond_Å": {"r²SCAN+rVV10": 1.649, "rev-vdW-DF2": 1.665, "PBEsol": 1.66}, "force_constant_eV_per_Å2": 24.2}, {"assignment": "Si–O stretch of OH on Mo and Si", "at": "O123 O131", "modes": 2, "harmonic_per_cm": {"r²SCAN+rVV10": 794, "rev-vdW-DF2": 764, "PBEsol": 774}, "range_per_cm": [787, 813], "by_field_per_cm": {"normal": 812, "in_plane": 791}, "bond_Å": {"r²SCAN+rVV10": 1.68, "rev-vdW-DF2": 1.694, "PBEsol": 1.688}, "force_constant_eV_per_Å2": 19.2}], "strongest_left_out_for_their_coupling": ["torsion of OH on Si", "skeletal bend at Mo on Cl and five O", "bend of OH on Mo and Si", "skeletal bend at Si on three C and O", "symmetric Mo–O stretch of OH on Mo and Si"], "agreement": "rev-vdW-DF2's wavenumbers lie a mean 3.2% below r²SCAN+rVV10's, and it agrees on the order of 22 of 22 pairs of bands 20 to 200 cm⁻¹ apart. PBEsol's wavenumbers lie a mean 2.9% below r²SCAN+rVV10's, and it agrees on the order of 22 of 22 pairs of bands 20 to 200 cm⁻¹ apart."}, "difference_spectrum": {"about": "r²SCAN+rVV10's harmonic spectrum of the moving groups alone, after the step less before, for a field along the normal, with Gaussian lines 20 cm⁻¹ wide at half height. These are its largest peaks above 1140 cm⁻¹ that come from the bands given, each as the km/mol of one line of the same height. A band that only shifts makes a loss beside a gain, though one of the two can be too low or too weak to be listed. Gases aren't included. Nor are any groups that were held, whose intensities can change by as much or more, as an adsorbate screens or turns them.", "peaks": [{"per_cm": 3697, "mostly": "O–H stretch of weakly hydrogen-bonded OH on Si"}, {"per_cm": 3640, "mostly": "O–H stretch of hydrogen-bonded OH on Si"}, {"per_cm": 3604, "mostly": "O–H stretch of weakly hydrogen-bonded OH on Mo and Si"}, {"per_cm": 3574, "mostly": "O–H stretch of weakly hydrogen-bonded OH on Mo and Si"}], "held_groups": "By PBEsol's forces in fields of ±0.1 V/Å, and with each bond as a local mode, the held bonds' stretches' summed normal intensity goes from 21 to 17 km/mol for 3 O–H."}, "run_times": ["r²SCAN+rVV10 relaxation in VASP, after a rough warm-up in PBEsol, 2 runs (132 to 135 atoms): 321 to 885 s each on 32 vCPUs (AMD EPYC, Intel Xeon).", "r²SCAN+rVV10 force constants and dipole derivatives by finite differences in VASP, after a rough warm-up in PBEsol, 15 runs (132 to 135 atoms): 854 to 13,046 s each on 32 vCPUs (AMD EPYC, Intel Xeon).", "r²SCAN+rVV10 forces in two fields along the normal in VASP, after a rough warm-up in PBEsol, 2 runs (132 to 135 atoms): 505 to 537 s each on 32 vCPUs (Intel Xeon).", "rev-vdW-DF2 relaxation in VASP, after a rough warm-up in PBEsol, 2 runs (132 to 135 atoms): 533 to 1,765 s each on 16 vCPUs (AMD EPYC).", "rev-vdW-DF2 force constants and dipole derivatives by finite differences in VASP, after a rough warm-up in PBEsol, 15 runs (132 to 135 atoms): 844 to 8,450 s each on 16 vCPUs (AMD EPYC, Intel Xeon).", "rev-vdW-DF2 forces in two fields along the normal in VASP, after a rough warm-up in PBEsol, 2 runs (132 to 135 atoms): 454 to 473 s each on 16 vCPUs (Intel Xeon).", "PBEsol relaxation in VASP, after a rough warm-up in PBEsol, 2 runs (132 to 135 atoms): 603 to 1,675 s each on 16 vCPUs (AMD EPYC).", "PBEsol force constants and dipole derivatives by finite differences in VASP, after a rough warm-up in PBEsol, 15 runs (132 to 135 atoms): 449 to 5,018 s each on 16 vCPUs (AMD EPYC, Intel Xeon).", "PBEsol Born charges by perturbation theory in VASP, after a rough warm-up in PBEsol, 2 runs (132 to 135 atoms): 1,629 to 2,486 s each on 16 vCPUs (AMD EPYC).", "PBEsol forces in two fields along the normal in VASP, after a rough warm-up in PBEsol, 2 runs (132 to 135 atoms): 322 to 528 s each on 16 vCPUs (AMD EPYC)."]}